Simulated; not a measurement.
{"formula": "PdPtSb", "space_group": "Pnma", "property": "relaxed structure and formation energy", "method": {"name": "r²SCAN", "program": "our DFT code", "known_error": "On compounds other than oxides and halides in our tests, it missed measured formation enthalpies by 0.06 eV per atom and volumes by 1.6% on average. Its competing phases and elements may have used any of our builds. Put on one zero, their energies agreed within 0.13 meV per atom in nine of ten, but about one magnetic run in fifty ended in another state."}, "notes": ["The values with spin–orbit coupling rest on a further run, with no atom moved. All the others leave it out. In our tests on six compounds, our DFT code and VASP differed by 0.01 eV per atom on average in the coupling's effect on the formation energy.", "The hull is built from a list of measured and predicted phases of these elements, in the same method. Most of those were relaxed by a learned potential and then loosely by DFT, which in a few left the potential's cell as it was.", "In our tests the cohesive energies of 22 transition metals missed by 0.4 eV per atom on average, and a compound carries its elements' errors in proportion.", "The states at the Fermi level are averaged over about 0.1 eV.", "The formation energy is relative to fcc Pd (ferromagnetic in r²SCAN, unlike the real metal; the moments lower that metal by about 10 meV per Pd atom), fcc Pt and rhombohedral Sb.", "Our list of phases has no other structure of this formula, so none was compared."], "structure": {"cell": {"a": 7.953, "b": 4.507, "c": 6.144}, "sites": [["Pd", "4c", 0.062, 0.25, 0.127], ["Pt", "4c", 0.4067, 0.25, 0.9191], ["Sb", "4c", 0.2502, 0.25, 0.5343]], "relaxed_in": "r²SCAN", "before_relaxation": {"source": "a calculated one from the Alexandria database", "space_group": "Pnma", "cell": {"a": 8.224, "b": 4.833, "c": 5.5}, "sites": [["Pd", "4c", 0.0689, 0.25, 0.0899], ["Pt", "4c", 0.4129, 0.25, 0.9219], ["Sb", "4c", 0.2434, 0.25, 0.5085]]}}, "values": {"formation_energy_eV_per_atom": -0.328, "energy_above_hull_meV_per_atom": 82, "cohesive_energy_eV_per_atom": 4.44, "band_gap_eV": 0.0, "states_at_fermi_level_per_eV_per_atom": 0.47, "unenhanced_sommerfeld_coefficient_mJ_per_K2_per_mol_of_atoms": 1.1, "density_g_per_cm3": 12.77, "volume_Å3_per_atom": 18.35, "magnetic_order": "none", "formation_energy_with_spin_orbit_eV_per_atom": -0.297, "band_gap_with_spin_orbit_eV": 0.0, "states_at_fermi_level_with_spin_orbit_per_eV_per_atom": 0.48, "dimensions_of_bonding": 3, "is_polar": false, "nearest_neighbours_Å": {"Pd–Sb": 2.67, "Pt–Sb": 2.67}, "neighbours": {"Pd": "4 Sb (1 at 2.67, 2 at 2.76 and 1 at 2.92 Å), 4 Pt (2 at 2.89, 1 at 3.02 and 1 at 3.05 Å) and 2 Pd at 2.91 Å", "Pt": "4 Sb (3 at 2.67 and 1 at 2.75 Å), 2 Pt at 2.88 Å and 4 Pd (2 at 2.89, 1 at 3.02 and 1 at 3.05 Å)", "Sb": "4 Pd (1 at 2.67, 2 at 2.76 and 1 at 2.92 Å) and 4 Pt (3 at 2.67 and 1 at 2.75 Å)"}, "shortest_distances_of_other_pairs_Å": {"Sb–Sb": 3.81}, "lowest_mixture_of_other_formulas": [{"formula": "Pt3Sb2", "space_group": "R32", "share_of_atoms": 0.469, "formation_energy_eV_per_atom": -0.387, "structure_is_from": "our own calculations"}, {"formula": "Pd8Sb3", "space_group": "R-3c", "share_of_atoms": 0.458, "formation_energy_eV_per_atom": -0.45, "structure_is_from": "the Materials Project"}, {"formula": "Pt5Sb2", "space_group": "Cmcm", "share_of_atoms": 0.073, "formation_energy_eV_per_atom": -0.302, "structure_is_by_analogy": true}], "energy_above_that_mixture_meV_per_atom": 82}, "notes_on_the_results": {"notes": ["DFT reaches this structure both by itself and after a learned potential has taken the relaxation's first steps. No distortion of lower symmetry was looked for, except any that an order of spins or orbitals brings, so the crystal may be unstable against one.", "No lower state came from starting with parallel spins."]}, "run_times": {"relaxation_and_ground_state": ["The learned potential PET-MAD, first guess at the structure, which DFT may not use (12 atoms): 12 s on 4 vCPUs (AMD EPYC).", "Our DFT code, r²SCAN single point, 8 runs (12 atoms): from 16 s (54 k-points, spin-polarised) to 32 s (144 k-points, spin-polarised, light settings) on 4 vCPUs (Intel Xeon), summing to 3.4 min.", "Our DFT code, r²SCAN single point, 2 runs (12 atoms, 420 k-points): 11 to 13 s each on 16 vCPUs (Intel Xeon).", "Our DFT code, r²SCAN relaxation, 4 runs (12 atoms): from 18 s (168 k-points, 8 steps) to 25 s (180 k-points, 8 steps) on 16 vCPUs, summing to 86 s.", "Our DFT code, r²SCAN relaxation, 2 runs (12 atoms, 72 k-points): 16 s (2 steps) and 51 s (11 steps) on 4 vCPUs (Intel Xeon).", "Our DFT code, r²SCAN single point with band energies (12 atoms, 200 k-points, bands at 198 k-points): 27 s on 16 vCPUs (Intel Xeon).", "Our DFT code, r²SCAN single point with density of states (12 atoms, 108 k-points, 864-point k-mesh for the density of states): 19 s on 16 vCPUs (Intel Xeon).", "Our DFT code, r²SCAN+SOC single point with density of states (12 atoms, 108 k-points, 864-point k-mesh for the density of states): 1.8 min on 16 vCPUs (Intel Xeon).", "Together these used 89 vCPU-minutes."]}}